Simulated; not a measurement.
{"formula": "Sc3Ga2", "space_group": "I4/mcm", "property": "electric field gradients and quadrupole couplings", "method": {"name": "r²SCAN", "program": "dft", "known_error": "In our tests on 74 crystals, none a known magnet or with a U, 83 quadrupole couplings lay typically 10% from the measured ones, but small ones can be far off, and in four salts with nearly degenerate d orbitals Fe's Mössbauer splittings were mostly 1.6 to 3 times too large."}, "notes": ["The gradients are those of the magnetic state, whose order, uneven filling of the orbitals or slight distortion can give a site a gradient or an asymmetry that the structure's symmetry forbids. An NQR line leaves out the hyperfine field of that order, which would split it."], "caution": "Some of these results are doubtful; see the notes after them.", "values": {"sites": null}, "structure": {"cell": {"a": 10.812, "c": 13.909}, "sites": [["Sc", "8g", 0, 0.5, 0.147], ["Sc", "8h", 0.1694, 0.6694, 0], ["Sc", "32m", 0.0664, 0.2037, 0.136], ["Ga", "4a", 0, 0, 0.25], ["Ga", "4c", 0, 0, 0], ["Ga", "8h", 0.3819, 0.8819, 0], ["Ga", "16l", 0.1769, 0.6769, 0.1997]], "relaxed_in": "r²SCAN", "starting_structure": "a measured one from the Crystallography Open Database"}, "ground_state": {"method": "r²SCAN", "program": "dft", "energy_above_hull_meV_per_atom": 0, "magnetic_order": "ferromagnetic", "kind_of_order_is_decided_in_this_method": false}, "notes_on_the_results": {"notes": ["The gradients are for atoms at rest. Vzz is the tensor's principal value of largest size, in 10²¹ V/m², and η its asymmetry. C_Q is the size of eQVzz/h, for ⁶⁹Ga, which has spin 3/2 and Q = +171 mb (Stone, IAEA, INDC(NDS)-0833, 2021). A site's number counts its element's sites in the structure's order. None is given as a value, since a gradient at Ga didn't settle.", "At Ga1, Vzz = +6.99 along c and η = 0, so ⁶⁹Ga has C_Q = 28.9 MHz and its NQR line at 14.5 MHz.", "The gradient at Ga2 didn't settle, since its Vzz of about +0.47 changes by 0.12 on a coarser mesh of k-points.", "At Ga3, Vzz = ±4.32 and η = 0.99, so ⁶⁹Ga has C_Q = 17.9 MHz and its NQR line at 10.3 MHz.", "At Ga4, Vzz = +3.45 towards a neighbouring Sc and η = 0.25, so ⁶⁹Ga has C_Q = 14.3 MHz and its NQR line at 7.21 MHz.", "By Löwdin's projections, Ga1's p orbital along the axis of Vzz holds 0.83 electrons, and the two across it 1.01 each on average; Ga3's p orbital along the axis of Vzz holds 1.03 electrons, and the two across it 1.00 each on average; Ga4's p orbital along the axis of Vzz holds 0.84 electrons, and the two across it 1.01 each on average. These counts move charge from anions to cations, so they compare only between sites with like neighbours, and to about 0.03 electron. In our tests an imbalance of under 0.2 electron followed the gradient poorly.", "Vzz at other sites: Sc1 +2.83 (with η = 0.83, so of unsure sign), Sc2 −3.14, Sc3 −2.30 (with η = 0.83, so of unsure sign).", "At another element's site that isn't called unsure, a coarser mesh of k-points may change the gradient by up to a quarter, or by 0.04 × 10²¹ V/m² where it is small.", "The remaining notes are on the crystal's structure and ground state.", "The magnetic order is undecided, since a rougher run with opposed spins, which are slight within the atomic spheres, ended near or below parallel spins and wasn't followed up. DFT often gives a metal weak moments that the real one lacks, so this one's may not be real."]}, "run_times": {"this_property": ["r²SCAN single point with electric field gradients, 2 runs (40 atoms, spin-polarised): 72 s (75 k-points) and 1.7 min (5×5×5 k-mesh) on 16 vCPUs (AMD EPYC).", "r²SCAN single point (40 atoms, 5×5×5 k-mesh, spin-polarised): 2.4 min on 16 vCPUs (AMD EPYC).", "Together these used 85 vCPU-minutes."]}}